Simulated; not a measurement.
{"material": "P4/mmm MnPt(001) on Cmcm LaRh(010)", "family": "joints between two conductors", "design": {"substrate": "LaRh", "film": "MnPt", "fit": 1}, "method": "One abrupt interface between two stoichiometric slabs in vacuum, at 0 K, with the film strained to the substrate. Indices are on the axes of each space group's standard setting. Each crystal was relaxed beforehand in r²SCAN+rVV10 in VASP. The learned potential PET-MAD ranked its faces and endings, and with D3 chose the arrangement, and but for magnetic metals and some other magnets set the film's thinning and inner displacements and each slab's far face, which DFT holds as they are. r²SCAN+rVV10 in our DFT code (PAW, 480 eV, dipole correction) relaxed up to 6 Å on each side of the interface, and the same atoms of each slab alone, for up to three pairs of endings. The values are those of the pair with the highest work of separation less the cost of its two cuts, which is the potential's less what the bare slabs gain in DFT.", "check_against_measurements": {"summary": "The works were compared with published values for 30 pairs. The 6 pairs of solid elements, whose values rest on estimated surface energies, were 0.27 J/m² off (root mean square), but the 24 of a metal on a carbide, nitride or boride, mostly measured as liquid drops and then raised by 28% (the median by which the solid metals' calculated surface energies exceed their liquids' measured surface tensions), were 1.3 J/m² too high on average, and their differences hardly beat predicting none (1.15 against 1.26 J/m²). The work functions of 41 faces, nearly all of elements, were 0.31 eV off, and 0.11 eV too low on average. Works between other compounds, and the distance, are unchecked. About a fifth of the library was added after this comparison: most of its magnets, ordered alloys and semimetals, every crystal of over 24 atoms, and those with Pr, Nd or a noble gas.", "properties": {"work of separation": {"bar": "missed, with an error in a change of 1.18 J/m², against a bar of 0.45 and 1.44 for predicting no change", "least_change_taken_as_resolved": "1.45 J/m²"}, "contact potential": {"bar": "missed, with an error in a change of 0.41 eV, against a bar of 0.30 and 0.82 for predicting no change", "least_change_taken_as_resolved": "0.45 eV"}}}, "warnings": ["r²SCAN often makes a magnetic metal's moments too large, as it may MnPt's.", "Nothing tests how far the two crystals would react in time, or whether this interface could be grown. Other faces, endings or oxygen contents can give very different values."], "substrate": {"formula": "LaRh", "space_group": "Cmcm", "lattice_lengths_A": [3.966, 11.513, 4.098], "face": "(010)", "cells_in_the_ending": 1, "outer_planes_before_relaxing": "La, Rh at 0.6 Å, Rh at 2.6 Å", "on_the_relaxed_bare_face": "each element's outermost atom lies at a depth of 0.0 Å for La and 0.6 Å for Rh", "bare_work_function_eV": 2.91}, "film": {"formula": "MnPt", "space_group": "P4/mmm", "lattice_lengths_A": [2.826, 2.826, 3.649], "face": "(001)", "cells_in_the_ending": 1, "outer_planes_before_relaxing": "Pt₂, Mn₂ at 1.8 Å", "on_the_relaxed_bare_face": "each element's outermost atom lies at a depth of 0.0 Å for Pt and 1.7 Å for Mn", "note": "The lattice lengths are the unstrained crystal's, and the bare levels the strained film's.", "bare_work_function_eV": 5.16}, "fit": "1 cell of MnPt(001) on 1 of LaRh(010), with [1-10] along [100], in 16.3 Å² and 24 atoms; the film is strained by +2.5% and −0.8% in the plane and −1.0% along its normal", "values": {"work_of_separation_J_per_m2": 3.19, "shortest_distance_across_A": 2.99, "contact_potential_eV": 2.24}, "standard_errors": {}, "definitions": {"work_of_separation_J_per_m2": "The energy to part the interface into two relaxed slabs, with the film still strained.", "shortest_distance_across_A": "The shortest distance between an atom of the substrate and one of the film.", "contact_potential_eV": "The film's work function less the substrate's, on the bare faces that join."}, "search": ["the learned potential PET-MAD, with D3's dispersion, relaxed 32 placings of 2 pairs of endings, and has a work of separation of 3.39 J/m² for this one", "LaRh ends, before relaxing and in one cell of its face, in La, Rh at 0.6 Å, Rh at 2.6 Å", "MnPt ends, before relaxing and in one cell of its face, in Pt₂, Mn₂ at 1.8 Å", "the potential has no spin, and was given V in place of Mn", "in the search, magnetic MnPt kept its bulk's structure throughout"], "other_endings": ["in the same DFT with MnPt ending in Mn₂, Pt₂ at 1.8 Å, which ranks 0.98 J/m² behind: contact potential +1.49 eV and work of separation 2.39 J/m², with a bare work function of 4.40 eV for MnPt and Mn–Rh nearest across (its joined cell's furthest atom, of Rh, moved 1.48 Å; less sure, for a rearranged joined cell and a slab that may have changed form)"], "bonding": "shortest distance across 2.99 Å (Pt–La, the film's atom first); contacts within 1.17 times their covalent radii and 0.7 Å of both atoms' shortest: Pt–La 24.6 per nm² at 2.99–3.03 Å, Pt–Rh 24.6 per nm² at 3.06–3.11 Å", "magnetism": ["bulk MnPt is antiferromagnetic, with 4.0 µB on Mn, which came lowest from 6 collinear starts in VASP's r²SCAN before it was relaxed, by 72 meV for each magnetic atom; longer and non-collinear orders weren't tried, and the real crystal's may differ", "in our DFT code's spheres, which differ from VASP's, its magnetic atoms nearest the interface have 3.9 to 4.0 µB on Mn, against 3.9 µB on Mn at the bare face; inside the slab they have 4.0 µB on Mn", "MnPt's cells are counted as magnetic ones, and its slab's moments needn't cancel", "with spins started as in the bulk, the joined cell has −0.5 µB, and its parts 0.0"], "moments_of_the_structures_atoms_bohr_magnetons": [-0.01, -0.01, -0.01, -0.01, -0.02, -0.02, -0.05, -0.02, 4.27, -4.27, -0.02, 0.02, 4.03, -4.04, -0.02, 0.02, 4.03, -4.03, -0.03, 0.01, 3.94, -4.05, -0.04, -0.01], "structure": {"cell_A": [[3.966, 0.0, 0.0], [0.0, 4.098, 0.0], [0.0, 0.0, 38.4]], "symbols": "La Rh Rh La La Rh Rh La Mn Mn Pt Pt Mn Mn Pt Pt Mn Mn Pt Pt Mn Mn Pt Pt", "substrate_atoms": 8, "positions_from_the_learned_potential_A": [[1.98, 1.03, 7.48], [3.95, 3.07, 8.05], [3.97, 1.02, 10.06], [1.98, 3.08, 10.58], [3.96, 1.03, 13.04], [1.99, 3.07, 13.63], [1.99, 1.04, 16.05], [0.01, 3.09, 15.95], [1.99, 1.04, 30.92], [0.01, 3.09, 30.92], [1.99, 3.09, 29.11], [0.01, 1.04, 29.11], [1.99, 1.04, 27.31], [0.01, 3.09, 27.31], [1.99, 3.09, 25.5], [0.01, 1.04, 25.5], [1.99, 1.04, 23.7], [0.01, 3.09, 23.7], [1.99, 3.09, 21.89], [0.01, 1.04, 21.89], [1.99, 1.04, 20.08], [0.01, 3.09, 20.08], [1.99, 3.09, 18.28], [0.01, 1.04, 18.28]], "relaxed_positions_A": [[1.98, 1.03, 7.48], [3.95, 3.07, 8.05], [3.97, 1.02, 10.06], [1.98, 3.08, 10.58], [3.96, 1.03, 13.12], [1.99, 3.08, 13.69], [1.99, 1.04, 15.97], [0.01, 3.09, 16.07], [1.99, 1.05, 30.92], [0.01, 3.09, 30.92], [1.99, 3.09, 29.11], [0.01, 1.05, 29.11], [1.99, 1.05, 27.31], [0.01, 3.09, 27.31], [1.99, 3.09, 25.5], [0.01, 1.05, 25.5], [1.99, 1.05, 23.69], [0.01, 3.09, 23.69], [1.99, 3.09, 21.9], [0.01, 1.05, 21.9], [1.99, 1.05, 20.04], [0.01, 3.09, 20.06], [1.99, 3.09, 18.31], [0.01, 1.04, 18.3]], "largest_force_eV_per_A": 0.022}, "run_times": ["structure search with the learned potential PET-MAD and D3 (24 atoms): 83 s on 16 vCPUs (Intel Xeon).", "r²SCAN+rVV10 relaxation of a slab in our DFT code, 5 runs (8 to 24 atoms): 31 to 164 s each on 16 vCPUs (AMD EPYC, Intel Xeon).", "r²SCAN+rVV10 single point of a slab in our DFT code, 5 runs (8 to 24 atoms): 25 to 193 s each on 16 vCPUs (AMD EPYC, Intel Xeon)."]}